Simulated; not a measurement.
{"formula": "Ba2MnIr3O12", "space_group": "R-3m", "property": "magnetocrystalline anisotropy and orbital moments", "method": {"name": "r²SCAN with spin–orbit coupling, by second variation with a local stand-in for r²SCAN's exchange–correlation kernel in the spins' response", "program": "dft", "known_error": "On 20 ferromagnetic metals in our tests, given their measured structures and orders, it had the measured easy direction for 15 and the anisotropy constant within a factor of two for 10, but another order can reverse its sign."}, "notes": ["The finest k-mesh has 1,944 points, with 137 empty bands and a smearing of 0.1 eV.", "In the calculated order, spins are opposed in all of the Ir–Mn pairs at 3.48 Å and in none of the Ir–Ir pairs at 3.52 Å. The real crystal's pattern can be another.", "An element's sites are numbered as they come in the structure.", "The remaining notes are on the crystal's structure and ground state.", "Without a U, r²SCAN can turn an insulating oxide or halide with moments into a metal.", "The magnetic orders were compared without spin–orbit coupling, which is strong on Ir, and can change which is lowest.", "r²SCAN can give a metal moments that are too large, or that the real one lacks, and can choose the wrong order."], "caution": "The crystal's structure or ground state is in some doubt; see the notes after the results.", "values": {"anisotropy_constant_MJ_per_m3": null}, "structure": {"cell": {"a": 7.043, "c": 16.964}, "sites": [["Ba", "6c", 0, 0, 0.3524], ["Mn", "3a", 0, 0, 0], ["Ir", "9d", 0.5, 0, 0.5], ["O", "18h", 0.1281, 0.8719, 0.9414], ["O", "18h", 0.1334, 0.8666, 0.2014]], "relaxed_in": "r²SCAN", "starting_structure": "a calculated one from the Alexandria database"}, "ground_state": {"method": "r²SCAN", "program": "dft", "energy_above_hull_meV_per_atom": 53, "magnetic_order": "ferrimagnetic"}, "notes_on_the_results": {"notes": ["None of the figures below is given as a value, since it is an oxide or a halide that comes out as a metal, which is often false and then spoils the anisotropy.", "Spin–orbit coupling is added to the collinear state by second variation. In r²SCAN the spin moments within atomic spheres are Mn −2.39, Ir 0.61, O1 0.23, O2 0.08 μB. The net spin moment gives μ₀M = 0.10 T. The magnetic atoms are taken to be those of Mn and Ir.", "The spins come out lying in the plane at right angles to c. Along c they cost 10.69 meV per magnetic atom more, so K = −28.21 MJ/m³, to within about 1.01 from the k-points and their smearing.", "Orbital moments within atomic spheres, in second variation, with the spins along c and then along a, and positive where parallel to the atom's spin: Mn −0.043 and −0.001; Ir 0.091 and 0.014; O1 0.002 and 0.014; O2 0.004 and 0.015 μB.", "The remaining notes are on the crystal's structure and ground state.", "The Mn ions lie on a symmetry axis and, by a rough count from the net moment, may have their d level partly filled. Uniform strains that split it led to no clearly lower state, but no run started from a Jahn–Teller distortion that alternates from ion to ion. So r²SCAN could have missed a gap that needs such a distortion, or an order of the orbitals or charges.", "Spin–orbit coupling takes the ground state's density of states at the Fermi level from 0.29 to 0.37 per eV per atom."]}, "run_times": {"this_property": ["r²SCAN single point with force-theorem magnetic anisotropy, 2 runs (18 atoms, 243 k-points, spin-polarised): 55 s and 2.6 min (1,944-point k-mesh for the non-self-consistent bands) on 16 vCPUs (AMD EPYC).", "pymatgen, Ewald sums of magnetic dipoles: 1 s on 4 vCPUs (Intel Xeon).", "Together these used 56 vCPU-minutes."]}}